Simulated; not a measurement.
{"film": "amorphous silicon oxycarbide with 9% C and no H", "gas": "O₂", "method": "Plane-wave PAW DFT in VASP 6.6.1, at Γ, in fixed periodic cells with one neutral molecule or atom of the gas. The learned potential PET-MAD-S 1.6, with D3, proposed the sites and paths, and chose the optimiser's steps. It knows no spin, so it was shown N₂ in place of O₂. The search can therefore miss places where O₂ takes an electron from the film or reacts with it. Any structure here was then relaxed on r²SCAN+rVV10's own forces, with a cutoff of 400 eV and VASP's standard PAW datasets for most non-metals. Those settings also gave the vibrations, and leave multiple bonds such as N₂'s about 1% too long. Energies are single points at those structures, with more accurate datasets and a cutoff of 600 eV, in r²SCAN+rVV10, rev-vdW-DF2, PBE0-D3(BJ) and r²SCAN. The last lacks long-range dispersion, and any of them may prefer another site or path than the first's. O₂ is held in its triplet. Energies have no zero-point or thermal term, unless they say so.", "cells": "The film is modelled by 5 periodic cells, with no surface, which were chosen from 12 for a low energy and a wide gap. Each was built from chosen groups, with no dangling bond, by Wooten, Winer and Weaire's bond switching on our own rough springs, at a chosen 2.3 g/cm³, so its chemistry is assumed, and a deposited film has more defects. The learned potential PET-MAD-S 1.6 then relaxed each, with or without a brief anneal, and kept whichever of 50 or more local disturbances lowered it, and r²SCAN+rVV10 relaxed it to zero stress. This case tried 5 of them, with their atoms relaxed again in VASP.", "check_against_measurements": "This case has no verdict of its own. r²SCAN+rVV10's medians, with zero-point energy, were compared with measurements by marks that were set beforehand. For He, Ne, H₂, O₂, Ar and N₂ in plain, melt-quenched amorphous SiO₂ they're 0.07 eV from silica glass's heats of solution on average, and five bind too strongly. That passes the mark of 0.1 eV, but is 64% of their mean size, so it shows little more than that they're small. SiO₂ of ordinary density that was built by bond switching does the same.", "known_errors": "These are in r²SCAN+rVV10, with percentages of the values' mean size. A case's cells scatter by 0.12 eV (33%) on average, as a standard deviation, so a median of five is itself rough. In cells of 22 films, nearly all of light elements, eight k-points, relaxing at the final settings, or single points in a second code (our DFT code) each moved the value by at most 0.006 eV (under 2%) on average, as did eight copies of the cell with one molecule, in the learned potential. A harder search from another seed found a site more than 0.05 eV lower in 1 of 30 cells, by 0.38 eV (57% of that one).", "film_alone": {"atoms_in_a_cell": {"Si": 42, "C": 10, "O": 64}, "density_g_per_cm3": 2.39, "median_gap_at_Γ_eV": {"r²SCAN+rVV10": 5.06, "rev-vdW-DF2": 4.44, "PBE0-D3(BJ)": 6.71, "r²SCAN": 5.12}}, "definitions": "A cell's energy of solution is that of moving one molecule or atom from the vacuum to the lowest site found in that cell, and is negative where it binds. The gas has to stay whole, with no new covalent bond, though it may bind to a metal's ion, and H₂O, NH₃, HF and H₂ to any cation. The potential relaxed it from dozens of starts in each cell, and r²SCAN+rVV10 from the lowest few of those. A real film also has rare sites that cells so small lack, which could hold the first of a gas more tightly. The gas's vibrations are harmonic, with the film held. One whose force constant is negative or under 0.05 eV/Å² is listed as soft, and is raised to that wherever it's used. The film's strain energy is that of its atoms as they stand, with the gas taken away, minus the relaxed film's. Two of the film's atoms count as bonded up to 0.33 Å beyond their covalent radii's sum, but not a metal to a metal, Si or Ge, nor two cations that only share an edge. A bond is listed as broken or made only if their distance also changes by more than 0.5 Å.", "cells_with_a_value": 5, "free_gas_in_r²SCAN+rVV10": {"bonds_Å": [1.224], "wavenumbers_per_cm": [1640]}, "median_energy_of_solution_eV": {"r²SCAN+rVV10": -0.3, "rev-vdW-DF2": -0.25, "PBE0-D3(BJ)": -0.22, "r²SCAN": -0.09}, "methods_with_dispersion_agree": {"on_the_sign": true, "spread_eV": 0.08, "as_a_percent_of_r²SCAN+rVV10's": 27}, "r²SCAN+rVV10's_median_with_the_gas's_zero-point_energy_eV": -0.28, "by_cell": {"cell 1": {"energy_above_the_free_gas_eV": {"r²SCAN+rVV10": -0.32, "rev-vdW-DF2": -0.26, "PBE0-D3(BJ)": -0.23, "r²SCAN": -0.09}, "r²SCAN+rVV10": {"zero-point_energy_above_the_free_gas's_eV": 0.02, "gas's_wavenumbers_per_cm": ["soft", 40, 70, 90, 110, 1640], "gas's_bonds_Å": [1.224], "nearest_contacts_Å": "O···O 3.04, O···O 3.13, O···O 3.14, O···O 3.16, O···O 3.17, O···O 3.18", "gas's_Bader_charge": -0.01, "gas's_share_of_its_free_spin": 0.99, "from_its_centre_to_the_untouched_film's_nearest_atom_Å": 3.08, "film's_largest_move_Å": "O 0.01", "film's_strain_energy_eV": 0.0, "film's_bonds_changed": "none", "gas's_atoms_from_its_centre_Å": "O -0.08 0.16 -0.59; O 0.08 -0.16 0.59", "film's_atoms_within_4_Å_of_that_centre": "O -1.18 2.48 1.40; O 1.35 2.76 0.75; O 0.52 -3.08 -0.54; O 2.70 -1.75 -0.51; O 2.97 0.81 1.48; O -1.43 -1.97 -2.45; O -2.20 -1.63 2.15; Si 0.27 2.96 1.92; Si 1.82 -2.76 -1.46; O 2.01 -2.12 2.15; O 1.26 -2.07 -2.79; Si -0.16 -1.65 -3.43; Si 2.86 2.38 1.07; O 0.13 -0.14 -3.87; O 0.75 2.17 3.21; Si 3.11 -2.29 0.99"}}, "cell 2": {"energy_above_the_free_gas_eV": {"r²SCAN+rVV10": -0.28, "rev-vdW-DF2": -0.25, "PBE0-D3(BJ)": -0.21, "r²SCAN": -0.09}, "r²SCAN+rVV10": {"zero-point_energy_above_the_free_gas's_eV": 0.02, "gas's_wavenumbers_per_cm": ["soft", 40, 50, 70, 90, 1640], "gas's_bonds_Å": [1.224], "nearest_contacts_Å": "O···O 3.02, O···O 3.10, O···O 3.14, O···O 3.16, O···O 3.28, O···O 3.47", "gas's_Bader_charge": -0.02, "gas's_share_of_its_free_spin": 0.99, "from_its_centre_to_the_untouched_film's_nearest_atom_Å": 3.08, "film's_largest_move_Å": "O 0.01", "film's_strain_energy_eV": 0.0, "film's_bonds_changed": "none", "gas's_atoms_from_its_centre_Å": "O -0.57 0.05 -0.23; O 0.57 -0.05 0.23", "film's_atoms_within_4_Å_of_that_centre": "O 0.59 -2.25 -2.04; O -1.20 -2.90 0.71; O -1.33 2.73 -1.39; O 1.35 -3.23 0.36; O 2.35 0.07 -2.79; O -3.33 -0.88 -1.30; Si 1.73 -3.05 -1.22; O -0.99 0.54 3.56; Si -1.13 2.24 -2.96; O -3.73 0.18 1.20; O 0.45 1.93 -3.41"}}, "cell 3": {"energy_above_the_free_gas_eV": {"r²SCAN+rVV10": -0.3, "rev-vdW-DF2": -0.24, "PBE0-D3(BJ)": -0.2, "r²SCAN": -0.09}, "r²SCAN+rVV10": {"zero-point_energy_above_the_free_gas's_eV": 0.02, "gas's_wavenumbers_per_cm": [50, 60, 70, 80, 110, 1640], "gas's_bonds_Å": [1.223], "nearest_contacts_Å": "O···O 3.02, O···O 3.08, O···O 3.08, O···O 3.08, O···O 3.10, O···Si 3.15", "gas's_Bader_charge": -0.01, "gas's_share_of_its_free_spin": 0.99, "from_its_centre_to_the_untouched_film's_nearest_atom_Å": 3.1, "film's_largest_move_Å": "O 0.02", "film's_strain_energy_eV": 0.0, "film's_bonds_changed": "none", "gas's_atoms_from_its_centre_Å": "O 0.15 0.52 0.28; O -0.15 -0.52 -0.28", "film's_atoms_within_4_Å_of_that_centre": "O -2.61 1.04 -1.34; O 1.67 -1.98 1.73; O 3.15 -1.06 -0.40; O 1.81 1.01 -2.70; O 0.93 -1.32 -3.05; O 2.23 2.63 -0.88; O -0.19 3.02 -1.91; O -1.33 0.07 -3.35; O -1.34 -2.51 -2.22; Si -0.66 -1.40 -3.26; O 0.11 3.58 0.68; Si 3.13 -1.63 1.12; Si 0.86 3.52 -0.78"}}, "cell 4": {"energy_above_the_free_gas_eV": {"r²SCAN+rVV10": -0.3, "rev-vdW-DF2": -0.25, "PBE0-D3(BJ)": -0.22, "r²SCAN": -0.1}, "r²SCAN+rVV10": {"zero-point_energy_above_the_free_gas's_eV": 0.02, "gas's_wavenumbers_per_cm": [40, 50, 60, 70, 110, 1640], "gas's_bonds_Å": [1.224], "nearest_contacts_Å": "O···O 3.04, O···O 3.09, O···O 3.22, O···O 3.24, O···Si 3.33, O···O 3.34", "gas's_Bader_charge": -0.01, "gas's_share_of_its_free_spin": 0.99, "from_its_centre_to_the_untouched_film's_nearest_atom_Å": 3.04, "film's_largest_move_Å": "O 0.03", "film's_strain_energy_eV": 0.0, "film's_bonds_changed": "none", "gas's_atoms_from_its_centre_Å": "O 0.49 -0.30 0.22; O -0.49 0.30 -0.22", "film's_atoms_within_4_Å_of_that_centre": "O -1.40 -2.65 0.60; O 2.55 1.07 -1.63; O -0.01 1.13 3.19; O 0.36 -1.56 -3.00; O 0.41 -3.39 -1.26; Si 3.24 -0.44 -1.65; O 2.55 -1.86 -1.94; Si -0.01 -0.42 3.71; O 3.69 -0.74 -0.08; C -0.22 -2.21 3.07; O 2.52 -2.03 2.02; Si -0.36 -3.80 0.06; Si 1.30 -2.72 -2.39"}}, "cell 5": {"energy_above_the_free_gas_eV": {"r²SCAN+rVV10": -0.32, "rev-vdW-DF2": -0.29, "PBE0-D3(BJ)": -0.24, "r²SCAN": -0.1}, "r²SCAN+rVV10": {"zero-point_energy_above_the_free_gas's_eV": 0.02, "gas's_wavenumbers_per_cm": ["soft", 40, 60, 80, 110, 1630], "gas's_bonds_Å": [1.224], "nearest_contacts_Å": "O···O 3.07, O···O 3.12, O···O 3.19, O···O 3.21, O···O 3.25, O···O 3.29", "gas's_Bader_charge": -0.01, "gas's_share_of_its_free_spin": 0.99, "from_its_centre_to_the_untouched_film's_nearest_atom_Å": 3.04, "film's_largest_move_Å": "O 0.02", "film's_strain_energy_eV": 0.0, "film's_bonds_changed": "none", "gas's_atoms_from_its_centre_Å": "O 0.12 -0.55 -0.23; O -0.12 0.55 0.23", "film's_atoms_within_4_Å_of_that_centre": "O -1.28 -1.11 2.55; O -0.36 1.77 -2.63; O -2.25 0.12 -2.29; O 2.40 -0.43 -2.60; Si -1.22 0.69 -3.45; O -2.91 -2.21 0.92; O 0.69 -2.38 -2.86; O -1.15 3.33 1.42; Si -1.95 -2.56 2.15; Si -2.24 0.08 3.16; O -0.01 3.80 -0.93; O -2.01 -3.12 -1.24; O 1.54 3.39 1.22; O -3.30 2.17 0.10; O -1.58 1.55 3.27"}}}, "run_times": ["r²SCAN+rVV10 relaxation and vibrations of the free gas, in VASP (2 atoms): 442 s on 16 vCPUs (AMD EPYC).", "single points in r²SCAN+rVV10, then rev-vdW-DF2, then r²SCAN, then PBE0-D3(BJ), in VASP, 16 runs (2 to 118 atoms): 340 to 3,972 s each on 16 vCPUs (AMD EPYC, Intel Xeon).", "r²SCAN+rVV10 relaxation of the film alone, in VASP, 6 runs (116 atoms): 166 to 425 s each on 16 vCPUs (AMD EPYC, Intel Xeon).", "the search for sites and paths with the learned potential PET-MAD-S 1.6, 5 runs (118 atoms): 2,034 to 4,164 s each on 16 vCPUs (AMD EPYC).", "r²SCAN+rVV10 relaxation of the gas at a site, in VASP, 20 runs (118 atoms): 375 to 2,403 s each on 16 vCPUs (AMD EPYC, Intel Xeon).", "r²SCAN+rVV10 search for the saddle at a top, in VASP, 10 runs (118 atoms): 813 to 6,311 s each on 16 vCPUs (AMD EPYC, Intel Xeon).", "r²SCAN+rVV10 relaxations from both sides of the highest top, in VASP, 5 runs (118 atoms): 3,014 to 5,099 s each on 16 vCPUs (AMD EPYC, Intel Xeon).", "single points in r²SCAN+rVV10, in VASP, 10 runs (116 atoms): 220 to 606 s each on 16 vCPUs (AMD EPYC, Intel Xeon).", "r²SCAN+rVV10 vibrations of the gas in the held film, in VASP, 10 runs (118 atoms): 1,092 to 2,305 s each on 16 vCPUs (AMD EPYC, Intel Xeon)."]}